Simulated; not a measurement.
{"material": "amorphous Ta₀.₅Y₀.₅O₁.₄₅N₀.₃₆ on 4H-SiC", "family": "amorphous insulators on GaN and silicon carbide", "design": {"channel": "4H-SiC", "host": "Ta", "guest": "Y", "share": 0.5, "nitrogen": 0.2}, "what": "one cell of amorphous Ta₀.₅Y₀.₅O₁.₄₅N₀.₃₆", "formula": "Ta17Y17N12O50", "method": "Quenched from the melt with the learned potential PET-MAD, which also gave the vibrations, and relaxed with its cell in r²SCAN (our DFT code). The gap with vibrations is from one snapshot, so its difference from the gap at rest is noisy. A gap is at Γ. It passes over one filled level for every 20 anions, and up to as many empty ones that are spread over fewer than ten atoms. The optical permittivity is from r²SCAN in VASP.", "check_against_measurements": {"summary": "Barriers for holes were compared with 18 photoemission values from three groups, mostly of simple oxides on GaN. A change of insulator within one group's values was 0.63 eV off, against 1.03 eV for predicting no change, but among the metal oxides alone it was hardly better than predicting no change. Barriers for electrons failed the same check (1.6 eV off, no better than no change), and oxynitrides, the interface's own dipole and the other properties are unchecked.", "properties": {"barrier for holes": {"bar": "missed, with an error in a change of 0.63 eV, where 0.5 was allowed and predicting no change gives 1.03", "least_change_taken_as_resolved": "0.65 eV"}}, "failed": {"barrier for electrons": "an error in a change of 1.63 eV, against a bar of 0.50 and 1.60 for predicting no change"}}, "known_limit": "Against 12 measured cases on GaN and SiC, ten of this method's conduction edges were within about 0.8 eV, as often high as low. MgO's was about 3 eV too low, and that of an oxide of Al and Ti 1.5 eV too high. So a change in the barrier for electrons between insulators was no better than predicting none.", "caveats": ["By our own rule, a cell is partly crystallised if its cations' strongest Bragg peak is over half a perfect crystal's. Glassy ones have 0.15 to 0.4 of it, and some lie between.", "The hybrid's gaps of these glasses can miss those of real films by about 2 eV either way. Silica's is 9.9 eV against a measured 8.9 (Afanas'ev and Stesmans, 2000), and MgO's barriers on GaN are 2.3 eV for holes and 0.1 for electrons, against a measured 1.2 and 2.8 (Supardan and colleagues, 2019)."], "quench_ps": 14.1, "partly_crystallised": false, "density_g_cm3": 6.912, "optical_permittivity_zz": 4.487, "gap_ev": {"r2scan": 3.144, "hse06": 4.003, "dielectric_dependent_pbe0": 4.539, "dielectric_dependent_pbe0_with_vibrations": 4.532}, "cations": {"Ta": {"anions_around": 5.765, "median_bond_angstrom": 1.997}, "Y": {"anions_around": 6.941, "median_bond_angstrom": 2.325}}, "largest_force_left_ev_angstrom": 0.04, "structure_from_learned_potential": {"lattice_angstrom": [[11.048, 0.0, 0.0], [0.0, 11.048, 0.0], [0.0, 0.0, 11.048]], "sites_fractional": [["Ta", 0.376, 0.4109, 0.9658], ["O", 0.4796, 0.9833, 0.887], ["Ta", 0.3472, 0.8599, 0.497], ["O", 0.2987, 0.2509, 0.9314], ["O", 0.0201, 0.2314, 0.8567], ["O", 0.895, 0.245, 0.566], ["Ta", 0.2846, 0.1727, 0.0946], ["Ta", 0.0503, 0.9479, 0.5464], ["Ta", 0.3703, 0.8735, 0.9532], ["Ta", 0.055, 0.6779, 0.5417], ["Y", 0.7278, 0.5009, 0.3017], ["Y", 0.0116, 0.0144, 0.2122], ["Y", 0.5025, 0.2908, 0.588], ["O", 0.218, 0.9671, 0.9215], ["O", 0.7079, 0.582, 0.7825], ["O", 0.7333, 0.0707, 0.8467], ["O", 0.0697, 0.6174, 0.1624], ["O", 0.2879, 0.7942, 0.8108], ["Ta", 0.8036, 0.9752, 0.991], ["O", 0.4621, 0.2398, 0.3903], ["O", 0.862, 0.4353, 0.4305], ["N", 0.5364, 0.4133, 0.9106], ["O", 0.6467, 0.1353, 0.5622], ["O", 0.4062, 0.4993, 0.6398], ["Y", 0.4962, 0.5925, 0.4661], ["N", 0.1856, 0.615, 0.6611], ["Ta", 0.9445, 0.2885, 0.4086], ["O", 0.1294, 0.3714, 0.7037], ["O", 0.1496, 0.4343, 0.0438], ["Y", 0.8793, 0.1635, 0.7471], ["O", 0.3879, 0.9943, 0.5918], ["N", 0.9487, 0.8019, 0.4635], ["O", 0.3491, 0.9792, 0.3575], ["N", 0.0631, 0.7115, 0.926], ["O", 0.611, 0.4291, 0.5054], ["Ta", 0.3295, 0.8643, 0.2196], ["O", 0.1079, 0.0412, 0.6797], ["O", 0.3792, 0.4855, 0.1208], ["N", 0.7023, 0.6493, 0.4756], ["O", 0.6295, 0.3347, 0.2492], ["Y", 0.048, 0.5122, 0.7988], ["O", 0.6926, 0.5742, 0.0402], ["O", 0.39, 0.7542, 0.3487], ["O", 0.6625, 0.0404, 0.0699], ["Ta", 0.0919, 0.867, 0.8432], ["O", 0.8964, 0.8849, 0.118], ["O", 0.7666, 0.3524, 0.7704], ["Ta", 0.3335, 0.6343, 0.7341], ["O", 0.3041, 0.2502, 0.5872], ["O", 0.4909, 0.7251, 0.896], ["Y", 0.9785, 0.3001, 0.0334], ["N", 0.1838, 0.8281, 0.5146], ["O", 0.8995, 0.4875, 0.9462], ["N", 0.757, 0.8076, 0.9431], ["O", 0.9591, 0.9641, 0.8822], ["O", 0.4209, 0.735, 0.5979], ["O", 0.1147, 0.3098, 0.4225], ["Ta", 0.653, 0.7372, 0.8306], ["N", 0.7024, 0.9251, 0.3988], ["O", 0.3462, 0.014, 0.1096], ["O", 0.1084, 0.5654, 0.4277], ["N", 0.2969, 0.7381, 0.0768], ["Y", 0.1494, 0.4433, 0.2562], ["N", 0.288, 0.5411, 0.8833], ["Y", 0.729, 0.1809, 0.1848], ["Y", 0.1981, 0.1996, 0.7594], ["Y", 0.77, 0.4851, 0.6057], ["N", 0.8555, 0.1433, 0.3414], ["Ta", 0.1753, 0.6239, 0.0294], ["Y", 0.8815, 0.6854, 0.0636], ["O", 0.0392, 0.8143, 0.6899], ["Ta", 0.7869, 0.7711, 0.3953], ["O", 0.8812, 0.0048, 0.5949], ["Ta", 0.7712, 0.0599, 0.4741], ["Ta", 0.7201, 0.4423, 0.917], ["O", 0.1174, 0.1506, 0.1034], ["O", 0.1648, 0.8889, 0.218], ["Y", 0.2742, 0.1592, 0.4156], ["N", 0.283, 0.269, 0.2367], ["O", 0.4811, 0.8446, 0.1137], ["O", 0.8875, 0.116, 0.0788], ["O", 0.7454, 0.3016, 0.0161], ["O", 0.5388, 0.5444, 0.2744], ["O", 0.3474, 0.4564, 0.3779], ["Y", 0.5738, 0.1797, 0.934], ["O", 0.6481, 0.8372, 0.7013], ["O", 0.5032, 0.191, 0.757], ["O", 0.8011, 0.6816, 0.2466], ["Y", 0.5096, 0.6485, 0.1048], ["Y", 0.2265, 0.4358, 0.5495], ["Ta", 0.4527, 0.3579, 0.2658], ["O", 0.947, 0.5809, 0.6391], ["O", 0.4599, 0.2575, 0.0946], ["O", 0.0863, 0.052, 0.4157], ["O", 0.9634, 0.3504, 0.2332], ["Y", 0.553, 0.0102, 0.6979]]}, "structure_after_r2scan": {"lattice_angstrom": [[10.893, 0.186, -0.011], [0.186, 10.971, 0.125], [-0.011, 0.125, 11.173]], "sites_fractional": [["Ta", 0.3739, 0.4097, 0.9704], ["O", 0.4793, 0.9829, 0.8869], ["Ta", 0.3454, 0.8611, 0.4941], ["O", 0.3051, 0.2468, 0.9341], ["O", 0.0261, 0.2309, 0.8601], ["O", 0.8964, 0.2494, 0.5717], ["Ta", 0.2848, 0.1768, 0.0992], ["Ta", 0.0455, 0.9547, 0.547], ["Ta", 0.3689, 0.872, 0.949], ["Ta", 0.0514, 0.6814, 0.5431], ["Y", 0.7305, 0.4951, 0.3091], ["Y", 0.0084, 0.0084, 0.2174], ["Y", 0.5064, 0.2969, 0.589], ["O", 0.217, 0.9719, 0.9117], ["O", 0.7111, 0.5813, 0.7764], ["O", 0.7347, 0.0751, 0.8489], ["O", 0.0688, 0.6149, 0.1598], ["O", 0.2848, 0.7946, 0.8084], ["Ta", 0.8037, 0.974, 0.9906], ["O", 0.4687, 0.2415, 0.3927], ["O", 0.8744, 0.434, 0.4321], ["N", 0.5333, 0.4224, 0.9134], ["O", 0.6365, 0.1314, 0.5642], ["O", 0.4114, 0.4971, 0.6393], ["Y", 0.4985, 0.5949, 0.4648], ["N", 0.1891, 0.6192, 0.6587], ["Ta", 0.9477, 0.2786, 0.4128], ["O", 0.138, 0.3704, 0.7077], ["O", 0.1527, 0.4264, 0.0489], ["Y", 0.8893, 0.1558, 0.7494], ["O", 0.378, 0.0002, 0.5836], ["N", 0.9461, 0.81, 0.4578], ["O", 0.3514, 0.9799, 0.3527], ["N", 0.0632, 0.7115, 0.9272], ["O", 0.6219, 0.429, 0.4984], ["Ta", 0.3362, 0.8647, 0.2181], ["O", 0.0996, 0.051, 0.6761], ["O", 0.3735, 0.4912, 0.121], ["N", 0.7072, 0.6496, 0.4754], ["O", 0.6299, 0.3389, 0.2454], ["Y", 0.0575, 0.5102, 0.8051], ["O", 0.6962, 0.5793, 0.0277], ["O", 0.3909, 0.7543, 0.3528], ["O", 0.6592, 0.0383, 0.068], ["Ta", 0.0927, 0.8649, 0.8408], ["O", 0.8966, 0.8799, 0.119], ["O", 0.7608, 0.3467, 0.77], ["Ta", 0.3367, 0.6309, 0.7338], ["O", 0.3096, 0.252, 0.587], ["O", 0.492, 0.7266, 0.8916], ["Y", 0.9782, 0.294, 0.0349], ["N", 0.1799, 0.8332, 0.5126], ["O", 0.9019, 0.4805, 0.9412], ["N", 0.7616, 0.8106, 0.937], ["O", 0.96, 0.9692, 0.8821], ["O", 0.4221, 0.7369, 0.5991], ["O", 0.1188, 0.3108, 0.4261], ["Ta", 0.6568, 0.7368, 0.8292], ["N", 0.6909, 0.9235, 0.3952], ["O", 0.3469, 0.0141, 0.106], ["O", 0.1038, 0.5705, 0.4299], ["N", 0.2958, 0.7429, 0.0733], ["Y", 0.1416, 0.4414, 0.2584], ["N", 0.2801, 0.5424, 0.8831], ["Y", 0.7211, 0.1772, 0.1847], ["Y", 0.2091, 0.1944, 0.7611], ["Y", 0.7814, 0.4763, 0.6064], ["N", 0.8436, 0.1433, 0.3481], ["Ta", 0.1797, 0.6235, 0.0311], ["Y", 0.8806, 0.6839, 0.0644], ["O", 0.0347, 0.8202, 0.6899], ["Ta", 0.7852, 0.7701, 0.3893], ["O", 0.8735, 0.0038, 0.5955], ["Ta", 0.7591, 0.0535, 0.4736], ["Ta", 0.7233, 0.4414, 0.9125], ["O", 0.1183, 0.1474, 0.1139], ["O", 0.1681, 0.8862, 0.2199], ["Y", 0.2805, 0.1597, 0.4212], ["N", 0.2858, 0.2703, 0.2408], ["O", 0.4842, 0.8373, 0.1118], ["O", 0.8853, 0.1129, 0.0834], ["O", 0.7419, 0.3006, 0.0149], ["O", 0.5378, 0.5477, 0.2745], ["O", 0.3479, 0.4586, 0.3812], ["Y", 0.5715, 0.179, 0.9307], ["O", 0.6485, 0.8397, 0.7009], ["O", 0.4931, 0.1925, 0.7565], ["O", 0.7967, 0.6766, 0.2446], ["Y", 0.513, 0.64, 0.0981], ["Y", 0.2258, 0.4374, 0.5498], ["Ta", 0.4517, 0.3611, 0.269], ["O", 0.9506, 0.5812, 0.6428], ["O", 0.462, 0.2605, 0.097], ["O", 0.0784, 0.0648, 0.4175], ["O", 0.9602, 0.344, 0.2364], ["Y", 0.5408, 0.0103, 0.6968]]}, "run_times": ["r²SCAN and HSE06 on the channel's crystal in our DFT code (8 atoms): 8 s on 16 vCPUs (Intel Xeon).", "melt, quench and vibrations of the glass with PET-MAD, 6 runs (96 atoms): 1,763 to 1,909 s each on 4 vCPUs (AMD EPYC).", "r²SCAN relaxation of the glass in our DFT code, 6 runs (96 atoms): 224 to 986 s each on 16 vCPUs (Intel Xeon).", "levels of the glass in our DFT code, once with HSE06 and twice with dielectric-dependent PBE0, 6 runs (96 atoms): 315 to 488 s each on 16 vCPUs (Intel Xeon).", "melt and quench of the insulator on the channel with PET-MAD, 10 runs (269 atoms): 802 to 1,471 s each on 16 vCPUs (AMD EPYC, Intel Xeon).", "r²SCAN relaxation of the stack in our DFT code, 10 runs (365 atoms): 210 to 545 s each on 16 vCPUs (Intel Xeon)."]}